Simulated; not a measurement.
{"formula": "Ge2Te2S", "space_group": "Cmc2_1", "property": "Bader charges", "method": {"name": "r²SCAN+rVV10, with Bader's analysis of the density", "program": "our DFT code", "known_error": "In our tests on over 100 crystals, our DFT code's and VASP's mean charges of an element differed by 0.01 e in the median, and by about 0.3 e at most, in perchlorates, where our DFT code's match a calculation with all the electrons."}, "notes": ["Sites are numbered by element in the order of the structure's list, and are given only where an element's atoms differ by 0.05 e or more.", "A Bader charge is not an oxidation state: in a salt it's usually smaller, and in an alloy it also counts how the atoms share the space.", "Our own script averages the atoms' charges, and gives any maximum of the density on a bond between two like atoms of a non-metal or metalloid to those atoms.", "Electrons between the atoms, as in an electride, count as an atom's unless the density has a maximum there.", "The values leave out spin–orbit coupling."], "structure": {"cell": {"a": 3.871, "b": 22.882, "c": 5.78}, "sites": [["Ge", "4a", 0, 0.1069, 0], ["Ge", "4a", 0, 0.3098, 0.083], ["Te", "4a", 0, 0.2991, 0.6014], ["Te", "4a", 0, 0.485, 0.4793], ["S", "4a", 0, 0.1199, 0.5978]], "relaxed_in": "r²SCAN+rVV10", "starting_structure": "a calculated one from the Alexandria database"}, "values": {"mean_charges_e": {"Ge": 0.62, "Te": -0.2, "S": -0.83}, "charges_of_unlike_sites_e": {"Ge1": 0.59, "Ge2": 0.65, "Te1": -0.33, "Te2": -0.08}, "mean_basin_volumes_Å3": {"Ge": 18.6, "Te": 32.4, "S": 25.9}}, "ground_state": {"method": "r²SCAN+rVV10", "program": "our DFT code", "energy_above_hull_meV_per_atom": 102, "magnetic_order": "none"}, "run_times": {"this_property": ["Our DFT code, r²SCAN+rVV10 single point with Bader charges (10 atoms, 400 k-points): 17 s on 16 vCPUs (AMD EPYC)."]}}